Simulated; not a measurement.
{"formula": "Ti2Ge", "space_group": "P4/nmm", "property": "orbital make-up of the electronic states", "method": {"name": "r²SCAN, with Löwdin's projections of the states", "program": "our DFT code", "known_error": "In our tests on 61 crystals, our DFT code and VASP agreed within 0.05 eV on a centre and 1 point on a share nine times in ten, but another choice of orbitals often changes a share by 10 to 60% of itself, and typically moves a centre by 0.1 eV, or by 0.3 for an early metal's d and 0.7 for a metal's p."}, "notes": ["Our DFT code projects the states on free atoms' orbitals, made orthogonal by Löwdin's method, and our own script averages over energy, so counts and shares are approximate.", "A shell's centre is the mean energy of the middle 80% of its filled states, over all its element's atoms, and its marks are the means around their 10% and 90% points. Its count includes its share of the bonds, so a formally empty shell has one too.", "Energies are from the Fermi level, and states are counted down to −17 eV. A shell may have gaps between its marks, so its centre is a mean and needn't be a level. Weight in a distant band can pull a mark far out, and the centre too.", "Densities of states are of both spins, and are converged to about 5%, except beside narrow peaks and in dips. Those at the Fermi level are averaged over about 0.1 eV, so beside a steep edge they take in its tail.", "The rest of the states lies in shells that aren't named, such as most elements' outer s, or in no orbital, as between the atoms. Most metals' empty p shells aren't projected on, so their neighbours' counts and shares take in part of that weight.", "The remaining notes are on the crystal's structure and ground state.", "r²SCAN can give a metal moments that are too large, or that the real one lacks, and can choose the wrong order."], "caution": "The crystal's structure or ground state is in some doubt; see the notes after the results.", "structure": {"origin_choice": 2, "cell": {"a": 3.708, "c": 7.133}, "sites": [["Ti", "2a", 0.75, 0.25, 0], ["Ti", "2c", 0.25, 0.25, 0.3576], ["Ge", "2c", 0.25, 0.25, 0.7252]], "relaxed_in": "r²SCAN", "starting_structure": "a calculated one from the Alexandria database"}, "values": {"filled_shells": {"Ti 3d": {"electrons_per_atom": 2.9, "centre_eV": -1.58, "lower_mark_eV": -4.3, "upper_mark_eV": -0.3}, "Ge 4s": {"electrons_per_atom": 1.4, "centre_eV": -9.1, "lower_mark_eV": -10.0, "upper_mark_eV": -6.9}, "Ge 4p": {"electrons_per_atom": 3.3, "centre_eV": -2.98, "lower_mark_eV": -4.6, "upper_mark_eV": -1.5}}, "states_at_the_fermi_level_per_eV_per_atom": 0.66, "mean_states_per_eV_per_atom_in_ranges_from_the_fermi_level": {"−1.5 to 0 eV": 0.87, "−0.3 to 0 eV": 0.61, "0 to 0.3 eV": 0.7, "0 to 1.5 eV": 0.84}, "shares_at_the_fermi_level_percent": {"Ti 3d": 91, "Ge 4p": 4, "the rest": 4}, "states_at_the_fermi_level_per_eV_per_atom_of_its_element": {"Ti 3d": 0.9, "Ge 4s": 0.003, "Ge 4p": 0.082}}, "ground_state": {"method": "r²SCAN", "program": "our DFT code", "energy_above_hull_meV_per_atom": 25, "magnetic_order": "antiferromagnetic"}, "notes_on_the_results": {"notes": ["Within 1.5 eV of the Fermi level the density of states, per eV and atom and averaged over about 0.1 eV, is highest (1.56) at −1.25 eV. It stays above half of that from −1.43 to −0.38 eV. Within 1.5 eV of the Fermi level it is lowest (0.47) at the lower end of that range.", "The remaining notes are on the crystal's structure and ground state.", "The crystal lies 25 meV per atom above another structure of this formula, one from Alexandria in space group P-62m.", "In its magnetic order, a distortion strains the crystal by up to 0.5% and shifts atoms by up to 0.01 Å, which is averaged out in the structure that is given."]}, "run_times": {"this_property": ["Our DFT code, r²SCAN single point with density of states (24 atoms, 140 k-points, 819-point k-mesh for the density of states, spin-polarised): 1.8 min on 16 vCPUs (AMD EPYC)."]}}